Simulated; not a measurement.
{"material": "amorphous Al₆₂P₂₅Na₁₃ oxide", "nominal_atomic_percent": {"Al": 23.66, "Na": 4.96, "O": 61.83, "P": 9.54}, "how_its_cells_were_made": "The learned potential PET-MAD-S 1.6 cooled 6 melts of about 100 atoms (starting temperature 3600 to 4200 K) at 79 to 92 K/ps, with its pressure corrected to DFT's, to 45% of their starting temperature, and then to 300 K in a few ps. VASP, in r²SCAN+rVV10 without spin, then relaxed each glass's atoms and volume at 0 K. Springs kept the hot anions from pairing. So fast a quench leaves more disorder than a real glass has, and the composition may really crystallise or unmix.", "cells": 6, "density": {"method": "The volume that VASP's r²SCAN+rVV10 gave after the learned potential's quench.", "known_error": "It was 4% from the measured density (root mean square) in 45 oxide glasses and dense films.", "g_per_cm3": 2.71}, "thermal_conductivity": {"method": "Calculated by the harmonic theory of Allen and Feldman, in r²SCAN+rVV10 without spin, by our plane-wave PAW DFT code. That relaxed each cell's atoms again at its volume, to 0.003 eV/Å, and found its force constants by perturbation theory, at 500 eV and Γ. They were interpolated to 4×4×4 wavevectors, with the long-ranged forces of the Born charges. A mode's diffusivity sums its couplings to the others by the heat flux, and we gave that sum's delta function a Gaussian's standard deviation of 1.4 to 1.5 meV, which is four spacings of the lower half of the modes. The modes have Bose–Einstein statistics, and the structure is frozen at every temperature. Anharmonicity, the long free paths of sound waves, any electrons' heat and a film's interfaces are left out.", "known_error": "It usually reads low, and it failed its check on films. For about 55 bulk oxide glasses at room temperature, it gave a median 0.8 of the measured value, and 0.65 to 1.1 for eight in ten. About a quarter of those were measured as diffusivities, which we multiplied by our own heat capacities. For 19 oxide and nitride films the median was 0.8 too, but that range was 0.5 to 1.6, and it predicted the changes between one laboratory's films no better than assuming none. In–Zn and In–Ga–Zn oxides read 0.45 to 0.75, and no oxide of Hf or Zr could be checked. Other temperatures are nearly unchecked, and the cold values can be much lower still, as Si₃N₄'s was at 100 K.", "numerical_tests": "In tests on three to fourteen oxide cells each, other k-points, a higher cutoff or HSE06 moved the value at 300 K by under 2%. Twice the atoms moved Al₂O₃'s by 2%, and SiO₂'s by −1 ± 8%. VASP's force constants, with our own sum, agreed within 3% in two cells.", "cautions": ["Some of these results are doubtful; see the notes after them."], "at_300_k_w_per_m_k": 0.95, "its_standard_error_over_the_cells": 0.03, "by_cell_at_300_k_w_per_m_k": {"1": 1.03, "2": 0.981, "3": 0.996, "4": 0.863, "5": 0.957, "6": 0.875}, "thermal_diffusivity_at_300_k_mm2_per_s": 0.45, "by_temperature_w_per_m_k": {"100 K": 0.451, "150 K": 0.642, "200 K": 0.779, "250 K": 0.878, "300 K": 0.95, "400 K": 1.04, "500 K": 1.1, "600 K": 1.14}, "notes_on_the_results": {"cautions": ["In cell 3, some interpolated modes away from Γ are imaginary, and are left out."]}}, "minimum_thermal_conductivity": {"method": "Cahill and Pohl's formula, for comparison, with the speeds of sound from Voigt's averages of VASP's r²SCAN+rVV10 elastic constants. For those a learned potential proposed how the ions follow a strain.", "known_error": "For about 75 oxides and nitrides, the value at 300 K was a median 1.0 times the measured one, and 0.7 to 1.6 for eight in ten. Such cells' Young's moduli average about a fifth under the measured ones, so the speeds are probably a tenth low.", "longitudinal_and_transverse_speeds_km_per_s": [6.11, 3.45], "at_300_k_w_per_m_k": 1.1, "at_high_temperature_w_per_m_k": 1.3}, "thermodynamics": {"method": "Our harmonic sums over the same r²SCAN+rVV10 modes of our DFT code, at constant volume.", "known_error": "They weren't checked against measurements. They leave out anharmonicity, expansion, the glass transition and the configurational entropy.", "heat_capacity_j_per_g_k": {"100 K": 0.279, "150 K": 0.441, "200 K": 0.577, "250 K": 0.688, "300 K": 0.779, "400 K": 0.911, "500 K": 0.996, "600 K": 1.05}, "vibrational_entropy_at_300_k_j_per_k_and_mole_of_atoms": 15.1, "zero_point_energy_mev_per_atom": 94.0}, "vibrations": {"method": "Our sums over the same harmonic r²SCAN+rVV10 modes and Allen–Feldman diffusivities of our DFT code, with the cells pooled. A participation ratio is 1 where all atoms share a mode's energy equally.", "known_error": "They weren't checked against measurements. In four cells of various glasses, VASP's wavenumbers agreed within about 5 cm⁻¹ (root mean square). So small a cell describes the lowest band poorly, and overstates a localised mode's participation ratio.", "columns": ["per cent of the modes", "their mean diffusivity in mm²/s", "per cent of the conductivity at 300 K", "their mean participation ratio at Γ", "per cent of the infrared intensity at Γ, by the Born charges of every cell"], "by_wavenumber_per_cm": {"0 to 100": [5.6, 0.806, 15.6, 0.34, 0.5], "100 to 200": [13.8, 0.578, 26.7, 0.39, 1.8], "200 to 300": [13.3, 0.523, 21.6, 0.44, 2.9], "300 to 400": [12.6, 0.417, 14.6, 0.43, 6.4], "400 to 500": [10.9, 0.335, 8.8, 0.42, 9.7], "500 to 600": [9.3, 0.297, 5.6, 0.37, 8.7], "600 to 700": [8.5, 0.263, 3.7, 0.35, 9.8], "700 to 800": [6.8, 0.191, 1.7, 0.24, 11.1], "800 to 900": [4.0, 0.138, 0.6, 0.1, 9.5], "900 to 1000": [3.5, 0.094, 0.3, 0.07, 8.2], "1000 to 1100": [5.5, 0.112, 0.3, 0.1, 15.3], "1100 to 1200": [4.5, 0.203, 0.4, 0.11, 12.2], "1200 to 1300": [1.5, 0.123, 0.1, 0.07, 3.3], "1300 to 1400": [0.2, 0.017, 0.0, 0.02, 0.4]}}, "dielectric_response": {"method": "Perturbation theory in r²SCAN+rVV10 by our DFT code, on a shifted 2×2×2 mesh, with the ions' part from the harmonic modes at Γ. One soft mode can dominate that part in a cell, so these are medians over every cell.", "known_error": "These weren't themselves checked against measurements. In 356 oxide cells both constants were a median 2% above those of a method in VASP, whose static constant erred by about 25% against measured oxides. That one was 1.6 to 1.8 times too high for five of nine films with much La or Zr, and only 0.4 to 0.6 of the four highest measured constants, those of Nb₂O₅, SrTa₂O₆, LaLuO₃ and a bismuth borate.", "electronic_dielectric_constant": 2.43, "static_dielectric_constant": 6.25, "mean_born_charges_e": {"Al": 2.71, "Na": 1.12, "O": -1.65, "P": 3.42}}, "run_times": ["r²SCAN+rVV10 relaxation, perturbation theory with a field and Allen–Feldman sums in our DFT code, 6 runs (99 to 100 atoms): 260 to 425 s each on 16 vCPUs (AMD EPYC)."]}